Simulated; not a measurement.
{"formula": "PdPb2", "space_group": "I4/mcm", "property": "relaxed structure and ground state", "method": {"name": "revPBE", "program": "dft", "in_general": "The crystal is relaxed with density functional theory in a plane-wave PAW code, using revPBE, a GGA functional, with spin. DFT starts from a learned potential's guess (PET-MAD or PET-OMat) where that lies near the starting structure, and from the starting structure too where the guess goes far. A few collinear magnetic orders are tried wherever a moment survives, and the relaxation keeps the starting symmetry unless such an order lowers it. All this is at 0 K, for perfectly ordered crystals, without zero-point energy, spin–orbit coupling, a Hubbard U or long-range dispersion forces."}, "structure": {"cell": {"a": 7.076, "c": 5.991}, "sites": [["Pd", "4a", 0, 0, 0.25], ["Pb", "8h", 0.1639, 0.6639, 0]], "relaxed_in": "revPBE", "starting_structure": "a measured one from the Crystallography Open Database", "before_relaxation": {"space_group": "I4/mcm", "cell": {"a": 6.865, "c": 5.844}, "sites": [["Pd", "4a", 0, 0, 0.25], ["Pb", "8h", 0.1636, 0.6636, 0]]}}, "values": {"volume_Å3_per_atom": 25.0, "density_g_per_cm3": 11.53, "formation_energy_eV_per_atom": -0.19, "band_gap_eV": 0.0, "magnetic_order": "none"}, "measured": ["Measured at an unlisted temperature: a = 6.865 Å and c = 5.844 Å (Havinga et al., Journal of the Less-Common Metals 27, 169, 1972; COD 1524520). The relaxed volume is 8.9% larger. In the measured cell, the relaxed fractional coordinates put every atom within 0.01 Å of its measured place."], "notes_on_the_results": {"notes": ["Relaxed PdPb₂: space group I4/mcm, 6 atoms in the primitive cell, 25.00 Å³ per atom, 11.53 g/cm³", "Neighbours: Pd has 2 Pd at 3.00 Å and 8 Pb at 3.04 Å. Pb has 4 Pd at 3.04 Å and 11 Pb at 3.28 to 3.79 Å.", "Formation energy: −0.190 eV per atom, from fcc Pd (space group Fm-3m, ferromagnetic in revPBE, unlike the real metal) and fcc Pb (space group Fm-3m).", "Magnetism: no moments. No lower state came from starting with parallel or opposed spins.", "Band gap (revPBE): none, so it is a metal. The density of states at the Fermi level, averaged over about 0.1 eV, is 0.56 per eV per atom."]}, "run_times": {"this_calculation": ["revPBE single point, 10 runs: from 4 s (6 atoms, 6×6×6 k-mesh, spin-polarised, light settings) to 20 s (12 atoms, 108 k-points, spin-polarised, light settings) on 4 vCPUs, summing to 94 s.", "revPBE single point (12 atoms, 108 k-points, spin-polarised, light settings): 6 s on 16 vCPUs (AMD EPYC).", "revPBE relaxation (6 atoms, 256 k-points, 5 steps): 21 s on 4 vCPUs (Intel Xeon).", "revPBE single point with band energies (6 atoms, 7×7×7 k-mesh, bands at 146 k-points): 7 s on 4 vCPUs (AMD EPYC).", "Together these used 9.7 vCPU-minutes."]}}